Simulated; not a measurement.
{"fragment": "NO", "formula": "NO", "covered_by": "PhMe*, 2 in the cell, or 1.1 a nm²", "abbreviations": {"PhMe": "toluene, C7H8"}, "face": "Mo(110)", "about": "Part of a network of reactions for the thermal atomic layer deposition of Mo on itself. The slab was cut from the crystal at rev-vdW-DF2's lattice (a = 3.149 Å), and is 6.7 Å thick, with its lowest 50% of atoms held. In rev-vdW-DF2's tests of this slab with Cl, CO and an adatom, a finer k-mesh than the energies' moved an energy of adsorption by up to 0.03 eV (1.5%), a wider cell (where the site was the same) by 0.02 eV (0.8%), and more held layers by 0.02 eV (0.9%), where the percentages are of those energies' mean size. ", "method": "Plane-wave PAW DFT in our DFT code. rev-vdW-DF2 made the structures and vibrations, from starts that learned potentials proposed, and r²SCAN+rVV10, optB88-vdW and RPBE are single points on those structures. optB88-vdW is close kin to rev-vdW-DF2, so their agreement shows little. RPBE has no dispersion, so it binds large fragments too weakly, to the slab and to each other. A star marks what is adsorbed. Energies are electronic, with no zero-point energy unless they say so. PET-MAD ran with D3 dispersion. The slab is Mo100, with its lowest 50 atoms held, in a cell of 1.75 nm² by 25 Å, with a dipole correction. Its k-mesh is 2×2 shifted for structures and 3×3 for energies, which are extrapolated from a Gaussian smearing of 0.2 eV. Each energy had a search for lower electronic states. rev-vdW-DF2's also tested for a magnet, and the other methods have spin only where it found one. In a bond or a structure the slab's atoms are marked (s) and the layer's (l), and z is from the slab's highest atom under the layer alone. Atoms count as bonded within 1.22 times the sum of their covalent radii plus 0.1 Å, and hollows of different stacking aren't told apart. Wavenumbers are with the slab held still, so by the reduced mass the stretch of a bond to one of its atoms is too low, by up to about half where that atom is much the lighter. The layer is held still too, so the stretch of a heavy atom's bond to one of its light atoms can be several times too low. The layer's copies are spectators, and whatever the equation names is added to them. Every structure has that same count, which stay whole on the slab but are arranged anew, and its energy is taken against the layer alone, as its own search arranged it, which needn't be the lowest way. What is added can squeeze the spectators into the rest of a small cell, which can cost more than on a wide face at this coverage. Only a metal atom that is added, bare or in a complex, may bond to spectators, and not if one of its ligands is their like. Any other bond to one counts as another species, and so as another step. Whether such a layer would form, or last at a process's temperature, isn't tested here.", "the_layer_alone_in_rev-vdW-DF2": {"copies_by_their_bonds": {"C to 1 Mo (×3); C to 2 Mo (×2); C to 3 Mo": 2}}, "known_errors": ["Against 9 binding energies of H, O and small molecules on Ru, Rh and Ir, derived from measurements, the mean absolute error was 0.33 eV (29% of the mean size) in rev-vdW-DF2, 0.49 (43%) in r²SCAN+rVV10, 0.33 (29%) in optB88-vdW and 0.29 (25%) in RPBE. In rev-vdW-DF2, all of them were too strong. RPBE's error is mostly that of NH₃ and two alkanes, which it binds too weakly or not at all. In rev-vdW-DF2, 7 differences between them of over 0.2 eV (0.61 on average) were 25% off, and 100% had the right sign. So rev-vdW-DF2 missed our pass mark (0.2 eV and 25%, with differences under 50% off and 85% right in sign). Trends between faces are barely tested. No measured case had a halogen, a precursor or a large ligand, or was on Mo or a compound.", "That check is of clean faces. Among spectators only two values were checked, water's binding among O on Ru and CO's barrier to burning among O on Rh (with 0.44 of a layer, against the measured 0.5), and the mean absolute error was 0.18 eV (20% of the mean size) in rev-vdW-DF2, 0.33 (37%) in r²SCAN+rVV10, 0.18 (21%) in optB88-vdW and 0.27 (30%) in RPBE. These are too few for a pass.", "A lower arrangement may exist. A fragment that is no step's reactant has seldom had such a start.", "Of 161 random states and tops on covered faces, a search twice as long from another seed found one lower by over 0.1 eV for 29 (18%), by 1.12 eV at most, and only a higher one for 25. It found one for 1 of the 2 that had none.", "In 14 random cases with no spin in the narrower cells, VASP's r²SCAN+rVV10 gave the saddles' heights over their two ends within 0.008 eV of this program's on average (1.0% of their mean size), and 0.04 eV at worst."], "search": "The learned potential PET-MAD relaxed 73 starts, and then 32 changes to the lowest. Some were set aside, as it broke up (8 starts); it bonded to a spectator (4 starts). Another learned potential relaxed the lowest again. DFT relaxed 4 of the proposed structures.", "reaction": "NO(g) → NO*", "its_energy_eV": {"covered": {"rev-vdW-DF2": -3.87, "r²SCAN+rVV10": -4.01, "optB88-vdW": -3.85, "RPBE": -2.97, "range": "1.04 eV, 28% of their mean size (0.16 eV without RPBE)", "signs": "agree"}, "clean": {"rev-vdW-DF2": -3.82, "r²SCAN+rVV10": -3.96, "optB88-vdW": -3.8, "RPBE": -2.97}}, "rise_from_the_clean_face_eV": {"rev-vdW-DF2": -0.04, "r²SCAN+rVV10": -0.05, "optB88-vdW": -0.05, "RPBE": 0.0, "range": "0.05 eV, of values near zero (0.01 eV without RPBE)", "signs": "too near zero to tell"}, "in_rev-vdW-DF2": {"bonded": "N to 3 Mo; O to 2 Mo", "bonded_on_the_clean_face": "N to 3 Mo; O to 2 Mo", "bonds_to_the_slab_Å": {"N1–Mo(s)": [1.99, 2.13, 2.26], "O2–Mo(s)": [2.06, 2.27]}, "own_bonds_Å": {"N1–O2": 1.49}, "bader_charge_e": -1.45, "bader_charges_e": {"N1": -0.74, "O2": -0.71}, "work_function_eV": {"the_layer_alone": 3.99, "with_it": 4.06}, "wavenumbers_cm-1": "197 240 328 388 519 623", "to_the_nearest_spectators_Å": ["O2–H(l) 2.66", "O2–H(l) 3.24"], "structure_Å": "N1 0.00 0.00 1.14; O2 -0.51 1.34 1.53; Mo(s) -1.21 -0.93 -0.13; Mo(s) 1.58 -0.82 -0.03; Mo(s) 0.68 1.76 -0.09; Mo(s) -2.06 1.74 -0.09; H(l) -3.00 1.10 2.45; H(l) -0.50 4.52 2.15"}, "notes": ["Some of the clean face's values are from a cell of another width."], "run_times": ["a search for a fragment's layers with the learned potential PET-MAD (175 atoms): 1,630 s on 16 vCPUs (AMD EPYC).", "anneals by molecular dynamics, and relaxations with a learned potential, and not DFT (130 atoms): 56 s on one shared H100.", "relaxations with a learned potential, and not DFT, 2 runs (130 to 132 atoms): 2 s each on one shared H100.", "rev-vdW-DF2 relaxation of a slab in our DFT code, 8 runs (130 to 132 atoms): 280 to 840 s each on 16 vCPUs (AMD EPYC, Intel Xeon).", "rev-vdW-DF2 single point on a slab in our DFT code, with a search for lower electronic states, 3 runs (130 to 132 atoms): 67 to 861 s each on 16 vCPUs (AMD EPYC, Intel Xeon).", "a search for a fragment's poses with the learned potential PET-MAD (102 atoms): 141 s on 16 vCPUs (AMD EPYC).", "a search for a fragment's poses among spectators with the learned potential PET-MAD (132 atoms): 609 s on 16 vCPUs (Intel Xeon).", "r²SCAN+rVV10 single point on a slab in our DFT code, with a search for lower electronic states, 2 runs (130 to 132 atoms): 367 to 523 s each on 16 vCPUs (AMD EPYC, Intel Xeon).", "optB88-vdW single point on a slab in our DFT code, with a search for lower electronic states, 2 runs (130 to 132 atoms): 108 to 243 s each on 16 vCPUs (AMD EPYC, Intel Xeon).", "RPBE single point on a slab in our DFT code, with a search for lower electronic states, 2 runs (130 to 132 atoms): 120 to 123 s each on 16 vCPUs (Intel Xeon).", "rev-vdW-DF2 force constants of an adsorbate by finite differences in our DFT code (132 atoms): 824 s on 16 vCPUs (Intel Xeon)."]}